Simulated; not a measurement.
{"formula": "MgAl2S4", "space_group": "Fd-3m", "property": "refractive index and optical absorption", "method": {"name": "r²SCAN by independent particles, moved to HSE06's gap, without excitons, local fields, phonons or spin–orbit coupling", "program": "dft", "known_error": "In our tests on 54 crystals with direct gaps over 1.2 eV, it missed the refractive index measured below the gap by 3% on average, while Abbe numbers were about a quarter too high, and absorption near the edge was often only half the measured."}, "notes": ["The onsets share the error of HSE06's gap. In our tests on 150 semiconductors to which it gave 1 to 4 eV, HSE06 missed the measured gap by 0.3 eV on average, and was up to about 1 eV too narrow in ionic ones.", "The remaining notes are on the crystal's structure and ground state.", "The gap in r²SCAN is typically 20 to 30% too narrow, by our tests."], "values": {"refractive_index_at_long_wavelengths": 2.28, "electronic_permittivity": 5.19, "refractive_index_at_589_nm": 2.35, "abbe_number": 25, "onset_of_direct_absorption_at_1_per_μm_eV": 4.35, "onset_above_band_gap_eV": 0.86, "onset_of_direct_absorption_at_10_per_μm_eV": 5.24, "direct_absorption_at_589_nm_per_μm": 0, "efficiency_of_an_ideal_solar_cell_0.5_μm_thick_by_direct_absorption_percent": 0.0}, "structure": {"origin_choice": 2, "cell": {"a": 10.183}, "sites": [["Mg", "8a", 0.125, 0.125, 0.125], ["Al", "16d", 0.5, 0.5, 0.5], ["S", "32e", 0.2619, 0.2619, 0.2619]], "relaxed_in": "r²SCAN", "starting_structure": "a calculated one from the Alexandria database"}, "ground_state": {"method": "r²SCAN", "program": "dft", "energy_above_hull_meV_per_atom": 19, "magnetic_order": "none"}, "notes_on_the_results": {"notes": ["Every transition is moved up by 0.51 eV, which makes the least direct gap 3.53 eV, as in HSE06. The band gap in HSE06 is 3.49 eV, and without phonons nothing is absorbed between the two.", "The transition across r²SCAN's least direct gap, at Γ, is forbidden or nearly so: its Kane energy 2|p|²/m is under 0.01 eV. The first transition at that point whose mean Kane energy is 1 eV or more lies 1.22 eV higher.", "Direct absorption that is under 1 per μm, but can still matter in a thick piece, begins at the least direct gap of 3.53 eV.", "Up to 11 eV, the mean ε₂, smoothed by 0.1 eV, has peaks of 13 at 7.1 eV and 11 at 8.4 eV.", "The remaining notes are on the crystal's structure and ground state.", "The crystal lies 19 meV per atom above another structure of this formula, a measured one (COD 1536643) in space group Pnma."]}, "run_times": {"this_property": ["HSE06 single point with band energies (14 atoms, 4×4×4 k-mesh, bands at 1 k-point): 10 s on 16 vCPUs (AMD EPYC).", "r²SCAN single point with independent-particle optics (14 atoms, 4×4×4 k-mesh, 92 bands, k·p interpolation between the k-points): 21 s on 4 vCPUs (AMD EPYC).", "r²SCAN single point with independent-particle optics (14 atoms, 4×4×4 k-mesh, 1 k-point for the optics, 26 empty bands): 8 s on 4 vCPUs (AMD EPYC).", "Together these used 4.6 vCPU-minutes."]}}